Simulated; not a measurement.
{"formula": "Tl3Ca2HgF9", "space_group": "P-3m1", "property": "effective masses", "method": {"name": "r²SCAN without spin–orbit coupling or phonons, as the bare bands' conductivity masses, averaged over each edge's carriers at 300 K", "program": "The DFT code and BoltzTraP2 26.3.1", "known_error": "We have no test on bands as narrow as its holes', whose masses depend strongly on the functional, and whose real carriers often hop as small polarons, while in our tests the electrons' masses of 12 semiconductors were 8% off HSE06's."}, "notes": ["A carrier's mass is the harmonic mean over directions.", "The distance to the next band is the least at one k-point, among the states within 0.1 eV of the edge.", "Spin–orbit coupling on its heavy atoms can change the masses markedly.", "The remaining notes are on the crystal's structure and ground state.", "Without spin–orbit coupling, the gap in r²SCAN of a halide of Tl or Pb is typically about 10% too narrow.", "With spin–orbit coupling a gap in r²SCAN is usually too narrow, so it needn't be nearer the real one than the gap without."], "caution": "Some of these results are doubtful; see the notes after them.", "structure": {"cell": {"a": 6.331, "c": 7.741}, "sites": [["Tl", "1a", 0, 0, 0], ["Tl", "2d", "1/3", "2/3", 0.3597], ["Ca", "2d", "1/3", "2/3", 0.8417], ["Hg", "1b", 0, 0, 0.5], ["F", "3e", 0.5, 0, 0], ["F", "6i", 0.1727, 0.8273, 0.6643]], "relaxed_in": "r²SCAN", "starting_structure": "a calculated one from the Alexandria database"}, "values": {"electron_mass_mₑ": 0.97, "electron_masses_by_direction_mₑ": {"in the ab plane": 1.1, "along c": 0.74}, "electron_density_of_states_mass_mₑ": 2.1, "effective_density_of_conduction_states_at_300_K_per_cm3": 7.7e+19, "conduction_bottom_at": "L", "distance_to_the_next_conduction_band_eV": 1.11, "hole_mass_mₑ": 14, "hole_masses_by_direction_mₑ": {"in the ab plane": 13, "along c": 19}, "hole_density_of_states_mass_mₑ": 22, "effective_density_of_valence_states_at_300_K_per_cm3": 2.7e+21, "valence_top_at": "A", "distance_to_the_next_valence_band_eV": 0.0}, "ground_state": {"method": "r²SCAN", "program": "dft", "energy_above_hull_meV_per_atom": 54, "magnetic_order": "none"}, "notes_on_the_results": {"notes": ["Two bands meet at the valence top, to within 5 meV.", "HSE06 puts the valence top at M, so the holes' masses may differ from these."]}, "run_times": {"this_property": ["r²SCAN single point with band energies, 2 runs (15 atoms, 36 k-points): 18 s (bands at 31 k-points) and 18 s (bands at 1 k-point) on 4 vCPUs (Intel Xeon).", "r²SCAN single point with band energies, 4 runs (15 atoms, 36 k-points): from 21 s (bands at 195 k-points) to 58 s (bands at 320 k-points) on 16 vCPUs (Intel Xeon), summing to 2.2 min.", "BoltzTraP2, band interpolation and Boltzmann transport (15 atoms, 6 bands, 317 irreducible k-points): 5 s on 4 vCPUs (Intel Xeon).", "Together these used 39 vCPU-minutes."]}}